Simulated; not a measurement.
{"formula": "TiNiP2", "space_group": "P4/nmm", "property": "plasma frequency and Fermi velocity", "method": {"name": "r²SCAN", "program": "The DFT code and BoltzTraP2 26.3.1", "known_error": "In our tests on 28 metals, its plasma frequencies missed the measured ones by 13% in the median and were mostly too high, most of all in the magnets Fe and FeSn, at 1.7 and 2.6 times the measured."}, "notes": ["BoltzTraP2 interpolated the bands from 476 irreducible k-points. The sums over the Fermi surface are at 300 K, without spin–orbit coupling. The plasma frequency is Drude's, unscreened. All electrons are taken to have one mean free path λ, which isn't calculated. Correlations that make electrons heavier are left out."], "structure": {"origin_choice": 2, "cell": {"a": 3.49, "c": 8.527}, "sites": [["Ti", "2c", 0.25, 0.25, 0.2782], ["Ni", "2a", 0.75, 0.25, 0], ["P", "2b", 0.75, 0.25, 0.5], ["P", "2c", 0.25, 0.25, 0.8351]], "relaxed_in": "r²SCAN", "starting_structure": "a calculated one from the Alexandria database"}, "values": {"plasma_frequency_eV": 3.24, "rms_fermi_velocity_1e5_m_per_s": 4.62, "resistivity_times_mean_free_path_1e-16_ohm_m2": 22.9, "lowest_plasma_frequency_eV": 2.18, "highest_plasma_frequency_eV": 3.65, "resistivity_times_mean_free_path_along_best_axis_1e-16_ohm_m2": 18.6, "resistivity_times_mean_free_path_along_worst_axis_1e-16_ohm_m2": 42.9}, "ground_state": {"method": "r²SCAN", "program": "dft", "energy_above_hull_meV_per_atom": 74, "magnetic_order": "none"}, "notes_on_the_results": {"notes": ["The plasma frequency is 3.65 eV in the ab plane and 2.18 along c, with a root mean square of 3.24. On their own k-mesh, these sums have 0.24 states per eV and atom at the Fermi level.", "The resistivity times λ is 18.6 × 10⁻¹⁶ Ω m² in the ab plane and 42.9 along c, with a harmonic mean of 22.9.", "The remaining notes are on the crystal's structure and ground state.", "Another structure of this formula, one from Alexandria in space group Pnma, lies 14 meV per atom below the crystal."]}, "run_times": {"this_property": ["r²SCAN single point with band energies, 2 runs (8 atoms, 432 k-points): 19 s (bands at 84 k-points) and 27 s (bands at 192 k-points) on 4 vCPUs (Intel Xeon).", "r²SCAN single point with band energies, 3 runs (8 atoms, 432 k-points): from 5 s (bands at 320 k-points) to 12 s (bands at 476 k-points) on 16 vCPUs, summing to 28 s.", "BoltzTraP2, band interpolation and Boltzmann transport, 3 runs (8 atoms, 5 bands): from 4 s (84 irreducible k-points) to 6 s (476 irreducible k-points) on 4 vCPUs (AMD EPYC), summing to 14 s.", "Together these used 11 vCPU-minutes."]}}